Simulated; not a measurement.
{"formula": "V3Co", "space_group": "Pm-3n", "property": "phonon spectrum", "method": {"name": "harmonic phonons by finite displacements in r²SCAN", "program": "The DFT code for the forces and phonopy 4.13 for the interpolation, with our own scripts for the force constants and sums", "known_error": "In our tests on crystals that r²SCAN makes metals without moments, the entropy at 298 K was typically 2% from the measured one and at worst 13% too low (13 crystals), the highest optical frequency at Γ, without any longitudinal shift, typically 4% and at worst 14% (14), and the zone's boundary wasn't tested."}, "notes": ["The force constants are from frozen waves at 5 distinct wavevectors, on a superlattice that is at least 13 Å across.", "The electrons are smeared by 0.15 eV, which weakens any anomaly that comes from the Fermi surface.", "The sums over the modes are given whether or not the crystal survives to each temperature, and leave out anharmonicity, thermal expansion and the electrons' part.", "The k-points can move a metal's low modes far: in our tests a denser mesh raised one by half in one metal, and made a large imaginary one real in another.", "An instability that the Fermi surface causes between the calculated wavevectors could be missed, as could a weak one to a uniform strain.", "The Debye temperature is that of a Debye spectrum with the same mean frequency, and can lie far from the usual one, which rests on the sound waves.", "The dispersion's lines are in the reciprocal axes of the conventional cell, and run from Γ up to the wave that doubles the primitive cell. A point with * is interpolated, which is least sure for the lowest branches, and can make a real mode imaginary."], "structure": {"cell": {"a": 4.616}, "sites": [["V", "6c", 0.25, 0, 0.5], ["Co", "2a", 0, 0, 0]], "relaxed_in": "r²SCAN", "starting_structure": "a calculated one from the Materials Project"}, "values": {"has_imaginary_modes": false, "highest_frequency_cm-1": 378, "optical_frequencies_at_gamma_cm-1": [171, 171, 171, 203, 203, 203, 238, 238, 238, 240, 240, 240, 291, 291, 291, 295, 295, 295, 361, 361, 378], "frequencies_at_zone_boundary_cm-1": {"X": [118, 118, 137, 137, 180, 180, 211, 211, 218, 218, 227, 227, 237, 237, 264, 264, 268, 268, 274, 274, 316, 316, 369, 369], "M": [162, 162, 162, 169, 182, 183, 194, 194, 223, 224, 224, 233, 233, 242, 242, 258, 260, 277, 280, 295, 295, 304, 304, 373], "R": [190, 190, 190, 190, 190, 190, 206, 206, 206, 206, 217, 217, 217, 217, 217, 217, 292, 292, 299, 299, 299, 299, 299, 299]}, "dispersion_cm-1": {"(ζ, 0, 0)": {"ζ = 0": [0, 0, 0, 171, 171, 171, 203, 203, 203, 238, 238, 238, 240, 240, 240, 291, 291, 291, 295, 295, 295, 361, 361, 378], "ζ = 1/8*": [32, 32, 73, 168, 168, 184, 199, 199, 203, 234, 234, 238, 238, 240, 240, 285, 285, 289, 291, 301, 301, 349, 361, 372], "ζ = 1/4*": [66, 66, 137, 162, 162, 189, 189, 205, 208, 227, 227, 233, 233, 242, 247, 279, 279, 280, 285, 309, 309, 314, 362, 368], "ζ = 3/8*": [98, 98, 151, 151, 181, 181, 187, 210, 221, 221, 222, 229, 229, 252, 257, 262, 276, 276, 277, 281, 314, 314, 366, 368], "ζ = 1/2": [118, 118, 137, 137, 180, 180, 211, 211, 218, 218, 227, 227, 237, 237, 264, 264, 268, 268, 274, 274, 316, 316, 369, 369]}, "(ζ, ζ, 0)": {"ζ = 0": [0, 0, 0, 171, 171, 171, 203, 203, 203, 238, 238, 238, 240, 240, 240, 291, 291, 291, 295, 295, 295, 361, 361, 378], "ζ = 1/8*": [45, 61, 93, 166, 178, 183, 196, 199, 200, 231, 232, 236, 238, 240, 240, 279, 281, 292, 292, 301, 303, 346, 351, 367], "ζ = 1/4*": [90, 116, 158, 166, 181, 189, 192, 207, 209, 213, 220, 233, 236, 237, 244, 266, 267, 283, 295, 296, 308, 315, 319, 364], "ζ = 3/8*": [131, 158, 162, 167, 185, 187, 189, 206, 213, 220, 224, 234, 239, 239, 249, 254, 266, 270, 278, 297, 301, 303, 307, 369], "ζ = 1/2": [162, 162, 162, 169, 182, 183, 194, 194, 223, 224, 224, 233, 233, 242, 242, 258, 260, 277, 280, 295, 295, 304, 304, 373]}, "(ζ, ζ, ζ)": {"ζ = 0": [0, 0, 0, 171, 171, 171, 203, 203, 203, 238, 238, 238, 240, 240, 240, 291, 291, 291, 295, 295, 295, 361, 361, 378], "ζ = 1/8*": [68, 68, 109, 174, 180, 180, 196, 197, 197, 230, 230, 232, 239, 239, 239, 277, 277, 293, 294, 301, 301, 346, 346, 355], "ζ = 1/4": [128, 128, 173, 190, 190, 192, 199, 200, 200, 214, 214, 230, 232, 232, 233, 259, 259, 290, 294, 294, 295, 315, 321, 321], "ζ = 3/8*": [167, 167, 184, 190, 190, 199, 199, 201, 207, 216, 217, 217, 224, 224, 237, 237, 275, 288, 288, 293, 294, 300, 308, 308], "ζ = 1/2": [190, 190, 190, 190, 190, 190, 206, 206, 206, 206, 217, 217, 217, 217, 217, 217, 292, 292, 299, 299, 299, 299, 299, 299]}}, "density_of_states": {"bin_width_cm-1": 20, "percent_of_modes": [0, 0, 0, 0, 1, 1, 2, 4, 8, 11, 14, 15, 9, 8, 11, 8, 2, 2, 2]}, "mean_frequency_cm-1": 234, "mean_frequency_by_element_cm-1": {"V": 242, "Co": 211}, "debye_temperature_of_the_mean_frequency_K": 449, "widest_gap_cm-1": 0, "zero_point_energy_meV_per_atom": 43.6, "vibrational_free_energy_meV_per_atom": {"50 K": 43, "100 K": 42, "200 K": 31, "298 K": 11, "600 K": -93, "1000 K": -290}, "vibrational_entropy_J_per_K_mol_atoms": {"50 K": 0.7, "100 K": 4.9, "200 K": 15.8, "298 K": 24.2, "600 K": 40.6, "1000 K": 53.2}, "isochoric_heat_capacity_J_per_K_mol_atoms": {"50 K": 2.3, "100 K": 10.9, "200 K": 19.7, "298 K": 22.3, "600 K": 24.3, "1000 K": 24.7}, "isochoric_specific_heat_at_298_K_J_per_g_K": 0.422, "mean_on_site_force_constant_N_per_m": {"V": 188, "Co": 161}, "rms_displacement_along_one_axis_at_298_K_Å": {"V": 0.06, "Co": 0.061}, "rms_displacement_along_one_axis_at_0_K_Å": {"V": 0.039, "Co": 0.038}}, "ground_state": {"method": "r²SCAN", "program": "dft", "energy_above_hull_meV_per_atom": 0, "magnetic_order": "none"}, "notes_on_the_results": {"notes": ["The zone's boundary is listed only where a wave doubles the cell. The softest mode there has 76% of its kinetic energy on V and 24% on Co, and moves the atoms mostly across the wavevector. V moves furthest.", "The spectrum has no gap wider than 6 cm⁻¹."]}, "run_times": {"this_property": ["r²SCAN single point (8 atoms, 1,024 k-points): 5 s on 4 vCPUs (AMD EPYC).", "r²SCAN single point, 10 runs: from 44 s (8 atoms, 1,024 k-points) to 7.8 min (32 atoms, 256 k-points) on 16 vCPUs, summing to 27 min.", "phonopy, phonon spectrum and thermal properties from given force constants (8 atoms): 2 s on 4 vCPUs (Intel Xeon).", "phonopy, phonon density of states from given force constants (8 atoms): 1 s on 4 vCPUs (Intel Xeon).", "phonopy, phonon dispersion from given force constants (8 atoms): 1 s on 4 vCPUs (Intel Xeon).", "Together these used 7.2 vCPU-hours."]}}